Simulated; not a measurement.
{"formula": "LaTiVO6", "space_group": "P3", "property": "spin–orbit splittings at the band edges", "method": {"name": "r²SCAN with spin–orbit coupling", "program": "dft", "known_error": "In our tests on 11 semiconductors with no atom heavier than tellurium, r²SCAN's split-off energies were typically 5% under the measured ones (in Carrier and Wei, arXiv:cond-mat/0403409), while its gaps are usually too narrow, and its spin splittings have had only one test against measurement (Sakano et al., arXiv:1205.3005)."}, "notes": ["The bands, and so the gap, were made self-consistent with spin–orbit coupling, with no atom moved.", "Coordinates of k are in the reciprocal axes of the conventional cell.", "The remaining notes are on the crystal's structure and ground state.", "In our tests on thirteen oxides of pentavalent V, the gap in r²SCAN was from 13% narrower than the measured one to 30% wider, and more often wider."], "values": {"r²SCAN_gap_without_the_coupling_eV": 2.95, "r²SCAN_gap_with_the_coupling_eV": 2.93, "valence_top_at": "Γ", "conduction_bottom_at": "near k = (0.5, −0.47, 0.49)", "valence_spin_splitting_meV": 0, "valence_spin_splitting_coefficient_α_eV_Å": 0.07, "conduction_spin_splitting_meV": 4, "conduction_spin_splitting_coefficient_α_eV_Å": 0.06}, "structure": {"cell": {"a": 5.074, "c": 5.185}, "sites": [["La", "1a", 0, 0, 0], ["Ti", "1b", "1/3", "2/3", 0.4402], ["V", "1c", "2/3", "1/3", 0.5307], ["O", "3d", 0.3833, 0.0112, 0.6907], ["O", "3d", 0.3832, 0.3724, 0.2756]], "relaxed_in": "r²SCAN", "starting_structure": "a calculated one from the Alexandria database"}, "ground_state": {"method": "r²SCAN", "program": "dft", "energy_above_hull_meV_per_atom": 94, "magnetic_order": "none"}, "notes_on_the_results": {"notes": ["Without the coupling, the valence edge at Γ has three levels within 212 meV. With it, the second pair of levels there lies 194 meV lower than the first, and the third 251 meV lower. The closest fit to one threefold level has a split-off energy of 79 meV. That doesn't count as a value, since unrelated levels can fit an energy so far under their spread by chance.", "Without the coupling, the conduction edge isn't a threefold level that lies clear of the other bands, so it gets no split-off energy.", "Spins at the valence edge: the band's two branches lie within 1 meV of each other. Near Γ they part by 2αk, with a linear coefficient α of 0.07 eV Å across [0 0 1] and next to nothing along it. The spins mix Rashba's pattern with a radial one. Their component along any one axis makes up at most 50% of their squared length, with each direction of k weighted by its splitting squared. Rashba's pattern makes up 55% of the spins' squared length, with the same weights.", "Spins at the conduction edge: the band's two branches lie 4.4 meV apart. The edge lies 0.046 Å⁻¹ from L, where time reversal makes them meet, and under 1 meV lower than the band there. Near L they part by 2αk, with a linear coefficient α of 0.06 eV Å roughly along [1 0 0] and next to nothing across it. The spins keep mostly to one axis, roughly along [3 −1 −3]. Their component along it makes up 98% of their squared length, with each direction of k weighted by its splitting squared. The points that are equivalent to it, or nearly, have other axes, and over them all the share is 34%. Rashba's pattern makes up 17% of the spins' squared length, with the same weights."]}, "run_times": {"this_property": ["r²SCAN+SOC single point with band energies (9 atoms, 96 k-points, with a search for the band edges over many further k-points): 15 s on 16 vCPUs (AMD EPYC)."]}}